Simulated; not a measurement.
{"formula": "ZrMn2GeC", "space_group": "Cmcm", "property": "magnetic ground state among collinear orders", "method": {"name": "r²SCAN", "program": "dft", "known_error": "On metals of V to Ni other than oxides and halides in our tests, it told rightly whether a magnet has a net moment or is an antiferromagnet in 82 of 96, made strong magnets' net moments 14% too large on average, and gave moments to 13 of 22 that have no magnetic order. Its competing phases and elements may have used any of our builds. Put on one zero, their energies agreed within 0.13 meV per atom in nine of ten, but about one magnetic run in fifty ended in another state."}, "notes": ["The moments are spins alone, and a site's is that within a sphere whose radius is about 0.4 of its atom's shortest bond.", "Plain r²SCAN's moments in the antiferromagnetic metals that we tested were about right where the measured ones are large, but 1 to 2 μB too high where those are about 2 μB or less. Plain r²SCAN also gives moments, small or large, to many metals that have no magnetic order."], "caution": "Some of these results are doubtful; see the notes after them.", "values": {"magnetic_order": "antiferromagnetic", "kind_of_order_is_decided_in_this_method": true, "net_moment_μB_per_formula_unit": 0.0, "site_moments_μB": {"Mn": [2.38, -2.38], "Ge": [0.13, -0.13]}, "list_of_orders": [{"order": "the ground state's order (spins opposed in none of the Mn–Mn pairs at 2.80 Å, none at 2.83 Å and all at 3.71 Å)", "energy_meV_per_magnetic_atom": -91}, {"order": "spins opposed in all of the Mn–Mn pairs at 2.80 Å, none at 2.83 Å and all at 3.71 Å", "energy_meV_per_magnetic_atom": -11.0}, {"order": "parallel spins", "energy_meV_per_magnetic_atom": 0}, {"order": "spins opposed in all of the Mn–Mn pairs at 2.80 Å, all at 2.83 Å and all at 3.71 Å", "energy_meV_per_magnetic_atom": 22}]}, "structure": {"cell": {"a": 3.388, "b": 11.514, "c": 7.077}, "sites": [["Zr", "4c", 0, 0.4714, 0.25], ["Mn", "8f", 0, 0.1583, 0.0503], ["Ge", "4c", 0, 0.7439, 0.25], ["C", "4a", 0, 0, 0]], "relaxed_in": "r²SCAN", "starting_structure": "a calculated one from the Alexandria database"}, "ground_state": {"method": "r²SCAN", "program": "dft", "energy_above_hull_meV_per_atom": 132}, "notes_on_the_results": {"notes": ["By their coarse meshes of k-points, the list's energies can be several meV off.", "Spins are parallel out to 3.39 Å, and opposed in all of the Mn–Mn pairs at 3.71 Å and in none at 4.25 Å. The spins form (010) layers 2.1 to 3.6 Å apart, two up and two down.", "This is the lowest state found from 31 collinear starts. The list's distances and energies, per Mn, are from rougher runs with fewer k-points, on one structure close to the final one. With the two compared states relaxed and with the full k-points, this state lies 86 meV per Mn below parallel spins. The list leaves out further states, from +48 up."]}}